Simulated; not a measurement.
{"title": "On NiCl₂(10-14), HI hands one I to one Ni atom, and leaves with one of the surface's halogen atoms", "sort": "barrier of a ligand exchange", "process": "A model of a step in thermal atomic layer etching. Materials and reagents are varied systematically, so this pair needn't be a known or workable etch.", "equation": "Cl* + HI → I* + HCl", "notation": "A star marks what is bound to the surface. Each gas is the one written molecule, though some would condense or form dimers, as those of Al and Ga do strongly.", "surface": "NiCl₂(10-14). The reacting atom is one of the top Ni atoms, chosen for its low coordination. It starts with 5 Cl as neighbours, of which no Cl is terminal. Only paths that hand the ligand to that atom were searched.", "series": [{"series": "On chlorides, heavier halides and chlorinated surfaces, HI hands one I to a metal atom, and leaves with one of the surface's halogen atoms", "what_changes": "the surface", "here": "NiCl₂(10-14)"}, {"series": "On the (10-14) face of a dichloride of the CdCl₂ type, HI hands one I to a metal atom, and leaves with one of the surface's halogen atoms", "what_changes": "the compound", "here": "NiCl₂"}, {"series": "On NiCl₂(10-14), HL hands one L to one Ni atom, and leaves with one of the surface's halogen atoms", "what_changes": "the ligand L", "here": "I"}], "method": {"slab": "The slab was cut from the crystal, at r²SCAN+rVV10's lattice, as a stoichiometric and nonpolar one whose ending the learned potential PET-MAD chose. Both its sides were relaxed in r²SCAN+rVV10 before its lowest atoms were held. Its ions start in high spin, all parallel. The searches for lower electronic states keep that order, and no Hubbard U is used. For this record DFT relaxed all but the 18 held atoms of the slab's 72 (Ni₂₄Cl₄₈), in a periodic cell of 12.48 by 12.48 Å at 112° (1.44 nm²) that is 25 Å high.", "dft": "Plane-wave PAW DFT, with a cutoff of 510 eV (around which the plane waves fade out), the Γ point alone, Gaussian smearing of 0.02 eV and a dipole correction. Each gas is one molecule in a box, at the same cutoff. Structures were converged on r²SCAN+rVV10's own forces, to 0.03 eV/Å unless a doubt says otherwise, by our optimiser, in which a learned potential only chooses the next point. Each energy is then a single point with a search for lower electronic states, magnetic ones included. The values in HSE06-D3(BJ), rev-vdW-DF2 and RPBE are such single points on r²SCAN+rVV10's structures, and not those methods' own minima or saddles. RPBE has no dispersion term, so can put a state that dispersion binds, as it does a large adsorbed molecule, far too high.", "search": "Paths were searched with the potential PET-MAD (PET-MAD-S 1.6, learned from r²SCAN without spin), with D3(BJ) added. From 16 choices of reacting atoms it relaxed 219 poses with the bonds half made, tried to climb from 19 of them to saddles, and drove the bonds from 20 other starts, and found 23 paths, repeats included. The choices were of these sorts: H goes to a bridging Cl of the same Ni atom; H goes to a bridging Cl that isn't bonded to that Ni atom. 2 of the lowest paths were then tried in the DFT run that was kept. The record gives one that runs downhill from the gas if there is one, and otherwise the lowest, preferring those without side reactions. Each saddle has a negative curvature in DFT, and was followed down on both sides. A lower path, or another reaction altogether, may exist. Any barrier between the gas and the path's start wasn't searched for in DFT. Where a path's products lie above its saddle, it was ranked mostly by their energy in the potential. That potential was shown Mg in place of Ni, and Zn for the reacting atom. The potential also searched for deeper bound states, from about 30 starts in which the ligand had already passed. By the potential, none was deep enough for its rise to the products to exceed the path's largest.", "zero_point_terms": "They are harmonic, from the vibrations of 10 atoms at and around the reacting bonds, with all the others held.", "warnings": "The optimiser's points go through the program's interface for dynamics, which can warn of a trajectory's energy whenever the search jumps to an unrelated structure. A real change of electronic state at a given structure shows against its single point, and is then listed as a doubt."}, "known_errors": ["This sort missed our check against the temperatures at which chlorosilanes begin to exchange Cl for F on fluoride powders, which tests only an order. Over 14 cases, the path's highest point over the free reagent in r²SCAN+rVV10 put 16 of 22 like pairs (73%) in the measured order, where the mark was 75% and chance gives 50%. No other reagent or sort of surface was tested. Si(CH₃)₄, which doesn't react, lay above SiCl₄ on 5 of the 5 fluorides that have both values, where the mark was 5 of 6. No single step's measured barrier was found.", "A search with twice the effort and another seed led DFT to a highest saddle or a product over 0.1 eV lower in 8 of 28 repeated cases (by up to 1.19 eV), and to another sort of outcome in 3. On bare oxides alone, it found a lower one in 4 of 7. A finer k-mesh changed 14 cases' energies by 0.003 eV on average (0.4% of their mean size), and by at most 0.01.", "Molecules and crystals passed our check of the changes between like cases, against measured or tabulated enthalpies, which include the vibrations that these energies lack. r²SCAN+rVV10's mean errors, with their shares of the enthalpies' mean size, were 0.17 eV (5%) for 19 sublimations of halides, 0.10 eV (9%) for 13 gaseous dimers and adducts, 0.31 eV (33%) for 9 gas reactions that each exchange two to four F for Cl (half of it from InF₃ alone) and 0.33 eV (35%) for 4 reactions that form gaseous acetylacetonates. In the first two groups its values mostly lie above the enthalpies. On r²SCAN+rVV10's structures the four shares were 4, 8, 50 and 52% in HSE06-D3(BJ); 11, 10, 39 and 46% in rev-vdW-DF2; 43, 42, 41 and 53% in RPBE; 4, 5, 35 and 24% in ωB97M-V.", "Energies are electronic ones, extrapolated to no smearing, with no zero-point, thermal or entropy terms and no spin–orbit coupling. They hold for this slab and coverage, and the slab's size wasn't varied for this case."], "doubts": ["Some of these results are doubtful; see the notes after them."], "reacting_bonds": {"site_and_mechanism": "H goes to a bridging Cl of the same Ni atom", "bonds_to_form": ["I74–Ni23", "H73–Cl57"], "bonds_to_break": ["H73–I74"], "bonds_free_to_break_or_stay": ["Cl57–Ni23"]}, "outcome": "One saddle was found on the path.", "values": [{"quantity": "barrier", "definition": "The energy of the saddle less that of the path's start.", "eV": {"r²SCAN+rVV10": 1.06, "HSE06-D3(BJ)": 1.03, "rev-vdW-DF2": 0.86, "RPBE": 0.57}, "agreement": "The slab's 3 methods with dispersion span 0.20 eV, or 19% of r²SCAN+rVV10's value.", "zero_point_term_to_add_eV": {"r²SCAN+rVV10": -0.02}}, {"quantity": "saddle's energy from the gas", "definition": "The energy of the saddle less that of the reactants apart. It's negative where the saddle lies below the gas's level.", "eV": {"r²SCAN+rVV10": 0.63, "HSE06-D3(BJ)": 0.6, "rev-vdW-DF2": 0.47, "RPBE": 0.6}, "agreement": "The slab's 3 methods with dispersion agree on the sign, and span 0.16 eV, or 25% of r²SCAN+rVV10's value. RPBE, without dispersion, has the same sign as r²SCAN+rVV10.", "zero_point_term_to_add_eV": {"r²SCAN+rVV10": 0.01}}, {"quantity": "reverse barrier", "definition": "The energy of the saddle less that of the path's end.", "eV": {"r²SCAN+rVV10": 1.02, "HSE06-D3(BJ)": 1.07, "rev-vdW-DF2": 0.9, "RPBE": 0.49}, "agreement": "The slab's 3 methods with dispersion span 0.17 eV, or 17% of r²SCAN+rVV10's value.", "zero_point_term_to_add_eV": {"r²SCAN+rVV10": -0.05}}, {"quantity": "adsorption energy", "definition": "The energy of the path's start less that of the reactants apart. It's negative where the gas binds, before it reacts. Only places near the reacting sites were searched.", "eV": {"r²SCAN+rVV10": -0.43, "HSE06-D3(BJ)": -0.44, "rev-vdW-DF2": -0.39, "RPBE": 0.02}, "agreement": "The slab's 3 methods with dispersion agree on the sign, and span 0.05 eV, or 12% of r²SCAN+rVV10's value.", "zero_point_term_to_add_eV": {"r²SCAN+rVV10": 0.03}}, {"quantity": "reaction energy", "definition": "The energy of the products apart less that of the reactants apart. It's negative where the step releases energy. The surface after was relaxed from this path's end, and may not be in its lowest form.", "eV": {"r²SCAN+rVV10": -0.07, "HSE06-D3(BJ)": -0.21, "rev-vdW-DF2": -0.2, "RPBE": -0.03}, "agreement": "The slab's 3 methods with dispersion agree on the sign, and span 0.14 eV.", "zero_point_term_to_add_eV": {"r²SCAN+rVV10": 0.02}}, {"quantity": "reaction energy before anything leaves", "definition": "The energy of the path's end less that of the reactants apart.", "eV": {"r²SCAN+rVV10": -0.39, "HSE06-D3(BJ)": -0.47, "rev-vdW-DF2": -0.43, "RPBE": 0.11}, "agreement": "The slab's 3 methods with dispersion agree on the sign, and span 0.08 eV, or 21% of r²SCAN+rVV10's value. RPBE, without dispersion, has the opposite sign to r²SCAN+rVV10.", "zero_point_term_to_add_eV": {"r²SCAN+rVV10": 0.06}}, {"quantity": "desorption energy of what leaves", "definition": "The energy of the products apart less that of the path's end. It includes the surface's relaxation afterwards, and no barrier to it was searched for.", "eV": {"r²SCAN+rVV10": 0.32, "HSE06-D3(BJ)": 0.27, "rev-vdW-DF2": 0.23, "RPBE": -0.14}, "agreement": "The slab's 3 methods with dispersion agree on the sign, and span 0.09 eV, or 28% of r²SCAN+rVV10's value. RPBE, without dispersion, has the opposite sign to r²SCAN+rVV10.", "zero_point_term_to_add_eV": {"r²SCAN+rVV10": -0.04}}, {"quantity": "reaction energy once the surface has settled", "definition": "The same equation's energy, with the surface after in the lowest form that a separate search found for the ligand on that atom. It was relaxed by DFT, at a cutoff of 570 eV throughout, and no path to it was calculated. This record's doubts don't cover that form.", "eV": {"r²SCAN+rVV10": -0.16, "rev-vdW-DF2": -0.26, "RPBE": -0.11, "HSE06-D3(BJ)": -0.27, "ωB97M-V": -0.13}, "agreement": "The slab's 4 methods with dispersion agree on the sign, and span 0.14 eV, or 88% of r²SCAN+rVV10's value. RPBE, without dispersion, has the same sign as r²SCAN+rVV10."}], "rate_constants": {"about": "log₁₀ of rates in s⁻¹ over one saddle at one site, by harmonic transition-state theory. Each takes its method's energies, and r²SCAN+rVV10's quantum vibrations of the atoms that the zero-point terms cover, with those under 50 cm⁻¹ raised to that. The spread is that of the methods with dispersion. It isn't the whole error, since tunnelling, other paths, anharmonic motion and the other atoms' entropy are left out. None is given where a barrier is too low for the theory, or from a molecule that the method binds by under 3kT. They haven't been checked against measurements, and aren't rates of growth or etching.", "tables": [{"of": "From the gas over the saddle. It's for a free site and an ideal gas at 1 Torr, and holds while adsorbed molecules mostly desorb again. None is given where they would mostly fill the site.", "rates": [{"celsius": 150, "log10_per_second": {"r²SCAN+rVV10": -5.5, "HSE06-D3(BJ)": -5.1, "rev-vdW-DF2": -3.5, "RPBE": -5.0}, "spread_in_decades": 2.0}, {"celsius": 250, "log10_per_second": {"r²SCAN+rVV10": -4.0, "HSE06-D3(BJ)": -3.7, "rev-vdW-DF2": -2.4, "RPBE": -3.6}, "spread_in_decades": 1.6}, {"celsius": 350, "log10_per_second": {"r²SCAN+rVV10": -2.9, "HSE06-D3(BJ)": -2.7, "rev-vdW-DF2": -1.6, "RPBE": -2.7}, "spread_in_decades": 1.3}]}, {"of": "From the path's start over the saddle. The molecule can desorb instead, so this doesn't rank gases by how readily they react.", "rates": [{"celsius": 150, "log10_per_second": {"r²SCAN+rVV10": -0.5, "HSE06-D3(BJ)": -0.2, "rev-vdW-DF2": 1.9, "RPBE": null}, "spread_in_decades": 2.4}, {"celsius": 250, "log10_per_second": {"r²SCAN+rVV10": 1.8, "HSE06-D3(BJ)": 2.1, "rev-vdW-DF2": 3.8, "RPBE": null}, "spread_in_decades": 2.0}, {"celsius": 350, "log10_per_second": {"r²SCAN+rVV10": 3.4, "HSE06-D3(BJ)": 3.6, "rev-vdW-DF2": 5.0, "RPBE": null}, "spread_in_decades": 1.6}]}, {"of": "Backwards from the path's end over the saddle. The molecule can desorb instead, so this doesn't rank gases by how readily they react.", "rates": [{"celsius": 150, "log10_per_second": {"r²SCAN+rVV10": 0.2, "HSE06-D3(BJ)": -0.4, "rev-vdW-DF2": 1.6, "RPBE": null}, "spread_in_decades": 2.0}, {"celsius": 250, "log10_per_second": {"r²SCAN+rVV10": 2.4, "HSE06-D3(BJ)": 1.8, "rev-vdW-DF2": 3.5, "RPBE": null}, "spread_in_decades": 1.7}, {"celsius": 350, "log10_per_second": {"r²SCAN+rVV10": 3.8, "HSE06-D3(BJ)": 3.4, "rev-vdW-DF2": 4.8, "RPBE": null}, "spread_in_decades": 1.4}]}]}, "notes": ["The first search's path had its top at +0.63 eV from the reactants apart in r²SCAN+rVV10, and a saddle at which none of the step's bonds was clearly changing. So the search was repeated from another seed. That gave a path whose saddles and end reach +0.91 eV, and whose reaction energy is -0.07 eV. It may have had no saddle, or a higher start. It was less sound or not clearly better, so this record gives the first. The first's reaction energy is -0.07 eV."], "states": {"about": "All of these are r²SCAN+rVV10's, unless a key names another method. An atom's number is its place in the cell, and a bonded neighbour is any atom within about 1.3 times the sum of the covalent radii, which at a saddle can be a mere contact. Energies count from the surface before the step, with any arriving gas far away. An imaginary wavenumber is from DFT's curvature along a direction that the optimiser's model gave, so its size is a lower limit. Stiff vibrations are the harmonic ones above 1300 cm⁻¹, of the atoms around the reacting bonds alone. Atoms' moments are Hirshfeld's. A slab's gap and edges are those of the whole thin slab at its k-points, surface states and underside included, so they aren't the material's own. Where a molecule has no bound empty level, its LUMO is a state of its box. The dipole is the whole cell's, and is positive where its positive end is on top.", "in_order": [{"state": "the surface before the step", "is": "a minimum", "lengths_Å": {"Cl57–Ni23": 2.41}, "bonded_neighbours_Å": {"Ni23": "Cl66 2.30, Cl61 2.30, Cl48 2.32, Cl57 2.41, Cl58 2.41", "Cl57": "Ni16 2.41, Ni22 2.41, Ni23 2.41"}, "bader_charges_e": {"Ni23": 1.11, "Cl57": -0.57}, "moments_muB": {"cell": 48.0, "Ni23": 1.62}, "gap_eV": {"r²SCAN+rVV10": 1.77, "HSE06-D3(BJ)": 3.66}, "band_edges_from_the_vacuum_eV": {"r²SCAN+rVV10": {"highest_filled": -6.74, "lowest_empty": -4.97}, "HSE06-D3(BJ)": {"highest_filled": -7.54, "lowest_empty": -3.88}}, "dipole_e_Å": 0.0}, {"state": "the arriving gas", "is": "a molecule of HI", "lengths_Å": {"H73–I74": 1.61}, "stiff_vibrations_per_cm": [2320], "bonded_neighbours_Å": {"H73": "I74 1.61", "I74": "H73 1.61"}, "bader_charges_e": {"H73": -0.06, "I74": 0.06}, "homo_lumo_gap_eV": {"r²SCAN+rVV10": 5.62, "HSE06-D3(BJ)": 6.19}}, {"state": "the path's start", "is": "a minimum", "energy_eV": -0.43, "lengths_Å": {"I74–Ni23": 4.67, "H73–Cl57": 3.28, "H73–I74": 1.62, "Cl57–Ni23": 2.42}, "stiff_vibrations_per_cm": [2291], "bonded_neighbours_Å": {"Ni23": "Cl66 2.29, Cl61 2.30, Cl48 2.31, Cl58 2.41, Cl57 2.42", "Cl57": "Ni16 2.40, Ni23 2.42, Ni22 2.42", "H73": "I74 1.62", "I74": "H73 1.62, Ni22 2.88"}, "bader_charges_e": {"Ni23": 1.11, "Cl57": -0.58, "H73": -0.03, "I74": 0.15, "sum over the atoms from the gas": 0.12}, "moments_muB": {"cell": 48.0, "Ni23": 1.62}, "gap_eV": {"r²SCAN+rVV10": 1.73, "HSE06-D3(BJ)": 3.62}, "dipole_e_Å": 0.36, "other_bonds_since_the_reactants": "Ni22–I74 formed"}, {"state": "the saddle", "is": "a saddle", "energy_eV": 0.63, "lengths_Å": {"I74–Ni23": 4.66, "H73–Cl57": 1.48, "H73–I74": 1.98, "Cl57–Ni23": 2.32}, "angles_deg": {"H73–I74–Ni23": 30, "Cl57–Ni23–I74": 46, "I74–H73–Cl57": 174, "Ni23–Cl57–H73": 107}, "imaginary_wavenumber_per_cm": 40, "bonded_neighbours_Å": {"Ni23": "Cl61 2.29, Cl66 2.32, Cl57 2.32, Cl48 2.39, Cl58 2.42", "Cl57": "H73 1.48, Ni23 2.32", "H73": "Cl57 1.48, I74 1.98", "I74": "H73 1.98, Ni22 2.62"}, "bader_charges_e": {"Ni23": 1.11, "Cl57": -0.45, "H73": 0.3, "I74": -0.32}, "moments_muB": {"cell": 48.0, "Ni23": 1.63}, "gap_eV": {"r²SCAN+rVV10": 0.93, "HSE06-D3(BJ)": 2.33}, "dipole_e_Å": -0.33, "other_bonds_since_the_reactants": "Ni22–I74 formed, and Ni16–Cl57 and Ni22–Cl57 parted"}, {"state": "the path's end", "is": "a minimum", "energy_eV": -0.39, "lengths_Å": {"I74–Ni23": 2.7, "H73–Cl57": 1.29, "H73–I74": 3.17, "Cl57–Ni23": 2.6}, "stiff_vibrations_per_cm": [2901], "bonded_neighbours_Å": {"Ni23": "Cl61 2.33, Cl66 2.35, Cl48 2.40, Cl58 2.44, Cl57 2.60, I74 2.70", "Cl57": "H73 1.29, Ni23 2.60", "H73": "Cl57 1.29", "I74": "Ni22 2.68, Ni23 2.70, Ni16 2.77"}, "bader_charges_e": {"Ni23": 1.06, "Cl57": -0.26, "H73": 0.31, "I74": -0.34}, "moments_muB": {"cell": 48.0, "Ni23": 1.58}, "gap_eV": {"r²SCAN+rVV10": 1.63, "HSE06-D3(BJ)": 3.35}, "dipole_e_Å": 0.33, "other_bonds_since_the_reactants": "Ni16–I74 and Ni22–I74 formed, and Ni16–Cl57 and Ni22–Cl57 parted"}, {"state": "the surface after the step", "is": "a minimum", "lengths_Å": {"I74–Ni23": 2.68}, "bonded_neighbours_Å": {"Ni23": "Cl61 2.29, Cl66 2.32, Cl48 2.33, Cl58 2.45, I74 2.68", "I74": "Ni23 2.68, Ni22 2.68, Ni16 2.77"}, "bader_charges_e": {"Ni23": 1.04, "I74": -0.31}, "moments_muB": {"cell": 48.0, "Ni23": 1.6}, "gap_eV": {"r²SCAN+rVV10": 1.64, "HSE06-D3(BJ)": 3.34}, "band_edges_from_the_vacuum_eV": {"r²SCAN+rVV10": {"highest_filled": -6.57, "lowest_empty": -4.93}, "HSE06-D3(BJ)": {"highest_filled": -7.2, "lowest_empty": -3.87}}, "dipole_e_Å": 0.04, "other_bonds_since_the_reactants": "Ni16–I74 and Ni22–I74 formed"}, {"state": "the leaving gas", "is": "a molecule of HCl", "lengths_Å": {"H73–Cl57": 1.28}, "stiff_vibrations_per_cm": [2971], "bonded_neighbours_Å": {"Cl57": "H73 1.28", "H73": "Cl57 1.28"}, "bader_charges_e": {"Cl57": -0.29, "H73": 0.29}, "homo_lumo_gap_eV": {"r²SCAN+rVV10": 7.77, "HSE06-D3(BJ)": 8.29}}]}, "structures": {"about": "Positions in Å of the reacting groups and the atoms that hold them, with the vacuum along +z. The minima and saddles are r²SCAN+rVV10's. The slab is periodic in its plane, so two bonded atoms may be printed a cell apart.", "the path's start": "Ni16 9.23 4.44 11.16; Ni22 6.83 3.96 13.65; Ni23 9.67 1.98 13.47; Cl48 9.74 2.10 11.16; Cl57 9.22 4.35 13.56; Cl58 12.04 2.41 13.55; Cl61 10.27 -0.21 13.86; Cl66 7.42 1.71 13.80; H73 8.20 5.26 16.54; I74 6.96 4.23 16.52", "the saddle": "Ni16 9.21 4.42 11.02; Ni22 6.56 3.95 13.87; Ni23 9.81 2.04 13.73; Cl48 9.75 2.16 11.34; Cl57 9.99 3.54 15.50; Cl58 12.19 2.40 13.52; Cl61 10.32 -0.18 13.91; Cl66 7.50 1.85 13.82; H73 8.61 3.78 16.00; I74 6.74 4.22 16.47", "the path's end": "Ni16 9.26 4.47 11.19; Ni22 6.72 3.91 13.53; Ni23 9.70 1.92 13.69; Cl48 9.74 2.14 11.30; Cl57 9.93 1.70 16.28; Cl58 12.10 2.33 13.58; Cl61 10.28 -0.34 13.72; Cl66 7.37 1.72 13.82; H73 9.84 2.94 16.62; I74 9.29 4.58 13.96"}, "notes_on_the_results": {"doubts": ["At the saddle none of the step's own bonds is clearly forming or breaking: each is either well beyond a bond's length or little changed by the unstable mode, in which Cl57 moves most. So it's either a very loose saddle or that of another motion on the way, such as a group's turning. Values that rest on it are this path's, and a better path may lie lower."]}, "run_times": ["search for a molecule's low forms with the learned potential OrbMol-v2, 2 runs (2 atoms): 9 s each on 8 vCPUs (AMD EPYC).", "search for the step's paths with the learned potential PET-MAD and D3(BJ), 2 runs (74 atoms): 1,558 to 4,779 s each on 16 vCPUs (AMD EPYC, Intel Xeon).", "r²SCAN+rVV10 relaxation, with the learned potential PET-MAD choosing the steps, 13 runs (72 to 74 atoms): 101 to 397 s each on 16 vCPUs (AMD EPYC, Intel Xeon).", "r²SCAN+rVV10 single point, with a search for lower electronic states, 19 runs (72 to 74 atoms): 80 to 955 s each on 16 vCPUs (AMD EPYC, Intel Xeon).", "r²SCAN+rVV10 relaxation of a molecule in the DFT code, with the learned potential PET-MAD choosing the steps, 4 runs (2 atoms): 14 to 58 s each on 8 vCPUs (AMD EPYC, Intel Xeon).", "r²SCAN+rVV10 single point of a molecule in the DFT code, with a search for lower electronic states, 6 runs (2 atoms): 13 to 56 s each on 8 vCPUs (AMD EPYC, Intel Xeon).", "r²SCAN+rVV10 search for saddles and their ends in the DFT code, with the learned potential PET-MAD choosing the steps, 2 runs (74 atoms): 4,852 to 6,808 s each on 16 vCPUs (AMD EPYC).", "rev-vdW-DF2 single point of a molecule in the DFT code, with a search for lower electronic states, 4 runs (2 atoms): 10 to 36 s each on 8 vCPUs (AMD EPYC, Intel Xeon).", "RPBE single point of a molecule in the DFT code, with a search for lower electronic states, 4 runs (2 atoms): 6 to 19 s each on 8 vCPUs (AMD EPYC, Intel Xeon).", "HSE06-D3(BJ) single point of a molecule in the DFT code, with a search for lower electronic states, 4 runs (2 atoms): 10 to 41 s each on 8 vCPUs (AMD EPYC, Intel Xeon).", "rev-vdW-DF2 single point, with a search for lower electronic states, 3 runs (72 atoms): 44 to 115 s each on 16 vCPUs (AMD EPYC).", "RPBE single point, with a search for lower electronic states, 3 runs (72 atoms): 29 to 62 s each on 16 vCPUs (AMD EPYC).", "HSE06-D3(BJ) single point, with a search for lower electronic states, 3 runs (72 atoms): 23 to 25 s each on one H200.", "rev-vdW-DF2 single points on 4 structures in the DFT code, with a search for lower electronic states, 2 runs (74 atoms): 483 to 934 s each on 16 vCPUs (Intel Xeon).", "RPBE single points on 4 structures in the DFT code, with a search for lower electronic states, 2 runs (74 atoms): 299 to 346 s each on 16 vCPUs (Intel Xeon).", "HSE06-D3(BJ) single points on 4 structures in the DFT code, with a search for lower electronic states (74 atoms): 119 s on one H100.", "r²SCAN+rVV10 force constants by finite differences in the DFT code, 10 runs (72 to 74 atoms): 609 to 4,308 s each on 16 vCPUs (AMD EPYC, Intel Xeon).", "r²SCAN+rVV10 force constants by finite differences in the DFT code, 2 runs (2 atoms): 24 to 65 s each on 8 vCPUs (AMD EPYC, Intel Xeon).", "HSE06-D3(BJ) single points on 4 structures in the DFT code, with a search for lower electronic states (74 atoms): 1,395 s on 16 vCPUs (AMD EPYC).", "search for bound states with the learned potential PET-MAD and D3(BJ) (74 atoms): 142 s on 16 vCPUs (AMD EPYC).", "ωB97M-V single point, with a search for lower electronic states, 2 runs (72 atoms): 47 to 49 s each on one H200.", "search for low forms with the learned potential PET-MAD and D3(BJ) (72 atoms): 386 s on 16 vCPUs (Intel Xeon).", "anneals by molecular dynamics, and relaxations with a learned potential, and not DFT (72 atoms): 89 s on one shared H100.", "r²SCAN+rVV10 relaxation of a molecule in the DFT code, with the learned potential OrbMol-v2 choosing the steps, 2 runs (2 atoms): 12 to 13 s each on 16 vCPUs (AMD EPYC).", "ωB97M-V single point of a molecule in the DFT code, with a search for lower electronic states, 2 runs (2 atoms): 60 to 90 s each on 8 vCPUs (AMD EPYC)."]}